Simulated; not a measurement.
{"material": "amorphous B₆₄N₂₉H₇ at 3.092 g/cm³", "family": "covalent amorphous films", "design": {"base": "B", "second": "N", "second_percent": 29, "third": "H", "third_percent": 7, "fourth": null, "fourth_percent": 0, "packing": 103}, "nominal_atomic_percent": {"B": 64.0, "H": 7.0, "N": 29.0}, "method": "One cell of this glass, which learned potentials quenched from the melt and DFT then relaxed. One cell's values scatter about the glass's. Springs hindered gas molecules from forming while it was hot, and where there is Si they also hinder any O from bonding to C or H. The density is an input. So fast a quench leaves far more dangling bonds than a real film has, and the composition may really crystallise or unmix. VASP then calculated the cells in r²SCAN+rVV10 at one k-point, without spin. A cell counts as relaxed if no force is over 0.15 eV/Å. A learned potential proposes how the ions follow a strain or a field, and directions in which it slides are pinned. That can leave one cell's modulus a fifth too high. The moduli are Voigt's averages, an upper bound. Neighbours are counted within 0.4 Å of the sum of their covalent radii but not across four-membered rings, and their means are over the atoms other than hydrogen. The mean bond length averages each kind of bond's median, and leaves out bonds to hydrogen. The formation energy is from the elements' crystals and molecules, whose runs had their own cutoff and k-meshes, with no correction. The electrons' responses are plain r²SCAN's. The spectrum is of independent electrons on a finer mesh, with the empty bands raised by HSE06's shift. The index is at 633 nm, from ε∞ in a finite field, with that spectrum's dispersion. A defect's absorption can pull a cell's index below √ε∞.", "check_against_measurements": {"summary": "Against measurements on deposited films, at their measured densities, this method's mean error, and its root-mean-square error in a change, were: Young's modulus 15% high and 31% (9 cases, and 4 with no value); index 31% high and 76% (10 cases, and 7 with no value); dielectric constant κ 4% low and 23% (13 cases, and 1 with no value). Over amorphous materials of all sorts, they were 1% high and 2% for 50 bond lengths, and 1% high and 13% for 53 coordination numbers. The index did no better than predicting no change. No formation energy or thermal conductivity was compared.", "properties": {"Young's modulus": {"bar": "missed, with an error in a change of 31%, against a bar of 22% and 143% for predicting no change", "least_change_taken_as_resolved": "37%"}, "dielectric constant κ": {"bar": "missed, with an error in a change of 23%, against a bar of 15% and 40% for predicting no change", "least_change_taken_as_resolved": "27%"}, "mean bond length": {"bar": "missed, with an error in a change of 2.7% among films, against a bar of 2% and 22% for predicting no change", "least_change_taken_as_resolved": "4%"}, "mean coordination number": {"bar": "missed, with an error in a change of 13% (15% among films), against a bar of 10% and 69% for predicting no change", "least_change_taken_as_resolved": "17%"}}, "failed": {"refractive index": "an error in a change of 76%, against a bar of 3.5% and 18% for predicting no change"}}, "atoms_in_the_cell": {"B": 69, "H": 8, "N": 31}, "density_g_per_cm3": 3.092, "youngs_modulus_gpa": 585.212, "mean_coordination": 4.82, "mean_bond_length_angstrom": 1.643, "formation_energy_ev_per_atom": -0.314, "pressure_gpa": 26.756, "bulk_modulus_gpa": 349.304, "shear_modulus_gpa": 239.689, "failures": [], "structure_from_the_learned_potential": {"cubic_cell_side_angstrom": 8.609, "positions_angstrom": {"B": [[5.917, 0.099, 5.582], [8.517, 4.521, 1.068], [2.273, 1.086, 3.493], [7.994, 0.802, 0.819], [2.655, 7.062, 0.419], [4.508, 2.444, 4.883], [0.859, 8.032, 4.752], [1.755, 8.094, 3.377], [8.137, 6.047, 4.066], [2.668, 4.373, 4.127], [2.286, 3.255, 6.912], [0.969, 4.679, 7.487], [3.388, 4.939, 6.906], [6.345, 2.831, 4.659], [0.193, 3.856, 5.159], [3.078, 1.866, 1.062], [1.124, 7.802, 7.323], [7.577, 4.249, 7.252], [4.976, 1.388, 6.097], [3.924, 0.517, 7.054], [3.878, 6.567, 7.749], [6.309, 8.347, 0.808], [2.24, 5.415, 1.032], [7.965, 8.169, 2.873], [4.426, 2.777, 3.173], [3.648, 4.792, 1.86], [4.484, 1.356, 1.865], [5.283, 6.118, 0.194], [4.8, 7.32, 5.425], [5.693, 1.264, 4.42], [4.208, 1.026, 0.081], [4.951, 4.967, 7.605], [7.038, 2.155, 0.008], [2.618, 0.937, 8.133], [3.435, 5.296, 5.31], [3.387, 8.256, 4.193], [5.045, 5.041, 3.553], [7.904, 6.528, 8.416], [4.879, 5.902, 1.858], [2.255, 5.78, 7.878], [5.08, 8.387, 3.976], [1.249, 4.718, 3.176], [0.303, 6.682, 1.878], [1.03, 0.392, 1.193], [3.264, 6.522, 2.055], [2.959, 8.359, 5.837], [1.81, 2.896, 1.625], [4.045, 1.149, 3.609], [6.143, 5.19, 5.297], [3.155, 3.688, 0.746], [8.185, 2.298, 1.371], [4.82, 2.112, 7.644], [0.777, 2.966, 7.974], [6.647, 5.961, 1.892], [8.553, 1.759, 4.105], [4.847, 4.346, 0.626], [4.228, 7.287, 0.936], [1.124, 1.324, 6.103], [8.452, 6.211, 6.011], [3.91, 3.563, 7.849], [8.085, 1.729, 6.372], [6.454, 7.302, 6.065], [7.354, 0.181, 6.897], [6.604, 1.605, 2.808], [2.161, 5.996, 4.357], [6.129, 3.372, 1.099], [7.465, 3.934, 3.118], [1.749, 3.211, 5.071], [3.31, 3.582, 5.502]], "H": [[1.667, 3.493, 2.737], [1.761, 6.661, 7.103], [5.773, 3.578, 6.519], [5.595, 7.691, 3.209], [7.441, 0.131, 4.835], [5.888, 1.993, 6.983], [0.081, 7.006, 0.679], [6.135, 6.8, 7.061]], "N": [[3.826, 4.131, 3.162], [4.843, 0.021, 1.005], [0.6, 3.183, 0.853], [8.269, 5.082, 8.356], [3.951, 7.587, 6.691], [8.345, 7.316, 7.197], [7.159, 4.482, 1.765], [1.495, 8.483, 6.056], [4.802, 5.835, 4.867], [1.809, 8.309, 8.607], [7.918, 2.758, 7.527], [7.772, 2.587, 5.156], [7.158, 6.276, 5.215], [6.256, 4.203, 4.051], [8.25, 0.202, 4.212], [0.791, 8.006, 2.264], [1.438, 1.841, 4.538], [7.068, 0.34, 2.007], [6.13, 4.518, 6.712], [6.609, 6.781, 0.522], [0.036, 4.776, 6.308], [7.889, 2.426, 2.841], [0.763, 6.545, 4.833], [1.927, 1.432, 1.972], [8.553, 4.593, 3.848], [6.974, 0.572, 8.32], [1.776, 1.941, 7.373], [0.974, 5.363, 1.808], [2.791, 7.029, 3.388], [5.529, 2.418, 2.157], [7.674, 6.66, 2.774]]}}, "structure_relaxed_by_dft": {"cubic_cell_side_angstrom": 8.609, "positions_angstrom": {"B": [[5.869, 0.112, 5.54], [8.529, 4.524, 1.085], [2.297, 1.058, 3.505], [8.011, 0.824, 0.81], [2.656, 7.099, 0.443], [4.495, 2.443, 4.836], [0.85, 8.019, 4.767], [1.758, 8.111, 3.403], [8.118, 6.057, 4.084], [2.673, 4.381, 4.129], [2.305, 3.277, 6.933], [0.992, 4.678, 7.485], [3.361, 4.926, 6.907], [6.335, 2.816, 4.594], [0.19, 3.836, 5.164], [3.093, 1.843, 1.028], [1.084, 7.831, 7.341], [7.587, 4.243, 7.263], [4.862, 1.367, 6.04], [3.903, 0.483, 7.055], [3.892, 6.533, 7.705], [6.327, 8.354, 0.813], [2.21, 5.494, 1.049], [7.965, 8.174, 2.875], [4.445, 2.782, 3.139], [3.636, 4.779, 1.826], [4.513, 1.381, 1.854], [5.292, 6.106, 0.216], [4.772, 7.311, 5.375], [5.689, 1.263, 4.346], [4.232, 1.021, 0.05], [4.93, 4.973, 7.586], [7.093, 2.164, 0.046], [2.624, 0.935, 8.133], [3.433, 5.286, 5.321], [3.395, 8.267, 4.21], [5.038, 5.043, 3.551], [7.914, 6.522, 8.425], [4.867, 5.933, 1.855], [2.265, 5.778, 7.922], [5.09, 8.343, 3.96], [1.232, 4.704, 3.197], [0.299, 6.679, 1.923], [1.038, 0.387, 1.194], [3.266, 6.524, 2.088], [2.948, 8.396, 5.844], [1.839, 2.878, 1.65], [4.092, 1.136, 3.583], [6.14, 5.187, 5.307], [3.169, 3.682, 0.712], [8.26, 2.301, 1.406], [4.722, 2.09, 7.545], [0.782, 2.931, 7.982], [6.653, 5.945, 1.897], [8.559, 1.745, 4.122], [4.862, 4.352, 0.612], [4.232, 7.314, 0.959], [1.08, 1.311, 6.127], [8.442, 6.2, 6.021], [3.887, 3.555, 7.84], [8.041, 1.716, 6.364], [6.45, 7.34, 6.083], [7.274, 0.237, 6.875], [6.614, 1.611, 2.8], [2.172, 6.022, 4.42], [6.155, 3.368, 1.07], [7.476, 3.941, 3.114], [1.755, 3.188, 5.05], [3.323, 3.558, 5.464]], "H": [[1.691, 3.462, 2.752], [1.66, 6.569, 7.197], [5.806, 3.562, 6.555], [5.609, 7.678, 3.164], [7.388, 0.133, 4.773], [5.816, 2.034, 6.952], [0.123, 6.98, 0.689], [6.095, 6.866, 7.079]], "N": [[3.816, 4.13, 3.138], [4.866, 0.037, 0.993], [0.645, 3.193, 0.86], [8.289, 5.078, 8.375], [3.942, 7.568, 6.677], [8.35, 7.279, 7.207], [7.176, 4.48, 1.771], [1.476, 8.471, 6.082], [4.8, 5.836, 4.861], [1.799, 8.32, 0.011], [7.931, 2.757, 7.537], [7.751, 2.59, 5.145], [7.142, 6.282, 5.24], [6.246, 4.207, 4.035], [8.238, 0.195, 4.213], [0.791, 8.003, 2.267], [1.441, 1.832, 4.535], [7.083, 0.349, 2.003], [6.141, 4.518, 6.706], [6.628, 6.787, 0.531], [0.044, 4.768, 6.317], [7.917, 2.423, 2.839], [0.752, 6.539, 4.851], [1.961, 1.427, 1.966], [8.544, 4.6, 3.864], [6.974, 0.594, 8.327], [1.771, 1.941, 7.373], [0.974, 5.37, 1.854], [2.788, 7.006, 3.428], [5.555, 2.444, 2.132], [7.663, 6.659, 2.789]]}}, "run_times": ["melt and quenches on learned NEPs in LAMMPS, and an anneal on PET-MAD-S 1.6, 6 runs (106 to 108 atoms): 8,154 to 8,608 s each on 4 vCPUs (AMD EPYC).", "r²SCAN+rVV10 relaxation in VASP, 6 runs (106 to 108 atoms): 269 to 568 s each on 16 vCPUs (AMD EPYC, Intel Xeon).", "r²SCAN response to a field in VASP, 3 runs (106 to 108 atoms): 543 to 676 s each on 16 vCPUs (AMD EPYC, Intel Xeon).", "a step, with no result: 2,624 s on 16 vCPUs (AMD EPYC).", "r²SCAN+rVV10 elastic constants in VASP, 5 runs (106 to 108 atoms): 422 to 937 s each on 16 vCPUs (AMD EPYC, Intel Xeon).", "HSE06 levels in VASP, 4 runs (106 to 108 atoms): 48 to 95 s each on 16 vCPUs (AMD EPYC, Intel Xeon).", "r²SCAN optical spectrum in VASP, 4 runs (106 to 108 atoms): 218 to 248 s each on 16 vCPUs (AMD EPYC, Intel Xeon).", "r²SCAN+rVV10 force constants in VASP, 2 runs (108 atoms): 521 to 594 s each on 16 vCPUs (AMD EPYC, Intel Xeon).", "r²SCAN response to a field in VASP, with no result: 2,048 s on 16 vCPUs (AMD EPYC).", "r²SCAN+rVV10 elastic constants in VASP, with no result: 831 s on 16 vCPUs (AMD EPYC)."]}